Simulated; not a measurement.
{"material": "β-Al₀.₅In₀.₅GaO₃/β-In₀.₂₅Ga₁.₇₅O₃ on β-Ga₂O₃(010)", "family": "junctions of β-Ga₂O₃'s alloys", "design": {"substrate": "beta-Ga2O3", "face": "010", "first": "beta-Al0.5In0.5GaO3", "second": "beta-In0.25Ga1.75O3"}, "junction": "β-Al₀.₅In₀.₅GaO₃/β-In₀.₂₅Ga₁.₇₅O₃ on β-Ga₂O₃(010)", "structure": "β-gallia", "substrate": "β-Ga₂O₃", "face": "(010)", "method": {"program": "dft", "version": "0.2.0 for most permittivities and relaxations of superlattices", "settings": "PAW at 520 eV. Each layer is relaxed in r²SCAN as a strained bulk crystal. Its band edges are those of a dielectric-dependent hybrid, which is PBE0 with its share of exact exchange set once to the inverse of the layer's electronic permittivity in r²SCAN. r²SCAN adds the shifts from a finer k-mesh and from spin–orbit coupling. The potentials at the atoms of an r²SCAN superlattice line up the two layers, whose middles are held while the interfaces relax, and the barriers are the mean of its two interfaces'."}, "check_against_measurements": {"summary": "The barrier for electrons was compared with 10 measured junctions of β-(Al,Ga)₂O₃ on β-Ga₂O₃ (Bhuiyan et al., 2020, 2021 and 2023; Wakabayashi et al., 2018), each a valence offset from photoemission plus measured gaps, with up to 52% Al, which was rounded to eighths. Its mean error was 0.07 eV in a value and 0.12 eV in a change between two junctions, but nine of the ten come from one laboratory and are uncertain by 0.15 to 0.2 eV, and four are on (100), which isn't offered here since its calculated value depends by up to 0.2 eV on where the alloy's cell is cut. The barrier for holes, on which the type of alignment rests, failed its check, and the face's effect, alloys with In or more Al, other substrates and the gaps are unchecked.", "properties": {"barrier for electrons": {"bar": "met", "least_change_taken_as_resolved": "0.2 eV"}}, "failed": {"barrier for holes": "an error in a change of 0.133 eV, against a bar of 0.06 and 0.125 for predicting no change"}}, "warnings": "An alloy is one small ordered cell, the interfaces are undoped, and the atoms don't vibrate. Whether a layer could be grown, or would relax its strain, separate or take another structure, is untested.", "definitions": "The barrier for electrons is the second layer's conduction edge less the first's, and that for holes is the first's valence edge less the second's. Of the four methods, the last is the result, and the only one that the check against measurements speaks of. The substrate only sets the lattice in the plane. Strain is positive under tension, against a lattice that in an alloy is interpolated linearly between calculated ones.", "barriers_from_the_first_layer_into_the_second_eV": {"r²SCAN": {"electrons": -0.105, "holes": 0.33}, "HSE06": {"electrons": -0.058, "holes": 0.342}, "dielectric-dependent hybrid": {"electrons": -0.102, "holes": 0.258}, "that hybrid with spin–orbit coupling": {"electrons": -0.102, "holes": 0.257}}, "calculated_alignment": "staggered (type II)", "layers": [{"material": "β-Al₀.₅In₀.₅GaO₃", "is_an_ordered_model_of_an_alloy": true, "strains_along_the_cell_vectors_in_the_plane_percent": [-0.99, -2.02], "principal_strains_in_the_plane_percent": [-2.65, -0.72], "strain_along_the_growth_percent": 1.16, "mean_bonds_A": {"In–O": 2.128, "Al–O": 1.963, "Ga–O in tetrahedra": 1.84}, "electronic_permittivity_r2scan": 3.62, "share_of_exact_exchange": 0.276, "orbitals_of_the_edges_r2scan": {"valence": {"O 2p": 0.985, "Ga 3d": 0.01}, "conduction": {"O 2s": 0.281, "O 2p": 0.092, "In 5s": 0.213, "In 5p": 0.013, "Al 3s": 0.073, "Ga 4s": 0.316, "Ga 4p": 0.01}}, "gap_eV": {"r²SCAN": 2.641, "HSE06": 3.714, "dielectric-dependent hybrid": 4.69, "that hybrid with spin–orbit coupling": 4.691}, "structure_before_relaxing_A": {"symbols": ["O", "O", "O", "O", "O", "O", "O", "O", "O", "O", "O", "O", "In", "In", "Al", "Al", "Ga", "Ga", "Ga", "Ga"], "cell": [[5.809, 0.0, 0.0], [-2.925066, 11.899769, 0.0], [0.0, 0.0, 3.131851]], "positions": [[0.156354, 1.963462, 0.0], [2.764431, 2.05866, 0.0], [0.04208, 5.902285, 0.0], [2.841854, 5.997484, 0.0], [0.119503, 9.841109, 0.0], [2.72758, 9.936307, 0.0], [4.304387, 0.047599, 1.565926], [1.582036, 3.891225, 1.565926], [4.190113, 3.986423, 1.565926], [-1.306179, 7.913346, 1.565926], [1.301898, 8.008545, 1.565926], [-1.420453, 11.85217, 1.565926], [2.990452, 4.045922, 0.0], [-0.106518, 7.853848, 0.0], [1.356015, 1.903963, 1.565926], [1.527919, 9.995806, 1.565926], [4.354899, 1.070979, 0.0], [-1.470965, 10.82879, 0.0], [-0.008432, 4.878905, 1.565926], [2.892366, 7.020864, 1.565926]]}, "structure_after_relaxing_A": {"symbols": ["O", "O", "O", "O", "O", "O", "O", "O", "O", "O", "O", "O", "In", "In", "Al", "Al", "Ga", "Ga", "Ga", "Ga"], "cell": [[5.809, 0.0, 0.0], [-2.925066, 11.899769, 0.0], [0.0, 0.0, 3.135835]], "positions": [[0.190585, 1.823605, 0.0], [2.680949, 1.862334, 0.0], [0.062675, 5.76862, 0.0], [2.821259, 6.131149, 0.0], [0.202985, 10.037435, 0.0], [2.693349, 10.076164, 0.0], [4.340293, 0.046621, 1.567917], [1.477548, 3.692052, 1.567917], [4.28986, 3.853941, 1.567917], [-1.405926, 8.045828, 1.567917], [1.406386, 8.207717, 1.567917], [-1.456359, 11.853148, 1.567917], [2.943227, 3.998786, 0.0], [-0.059293, 7.900984, 0.0], [1.302342, 1.763107, 1.567917], [1.581592, 10.136662, 1.567917], [4.345082, 1.014422, 0.0], [-1.461148, 10.885347, 0.0], [0.007093, 4.787312, 1.567917], [2.876841, 7.112457, 1.567917]]}}, {"material": "β-In₀.₂₅Ga₁.₇₅O₃", "is_an_ordered_model_of_an_alloy": true, "strains_along_the_cell_vectors_in_the_plane_percent": [-0.89, -1.46], "principal_strains_in_the_plane_percent": [-1.8, -0.75], "strain_along_the_growth_percent": 0.91, "mean_bonds_A": {"In–O": 2.131, "Ga–O": 2.003, "Ga–O in tetrahedra": 1.841}, "electronic_permittivity_r2scan": 3.8, "share_of_exact_exchange": 0.263, "orbitals_of_the_edges_r2scan": {"valence": {"O 2p": 0.984, "Ga 3d": 0.012}, "conduction": {"O 2s": 0.313, "O 2p": 0.016, "In 5s": 0.104, "Ga 4s": 0.558, "Ga 4p": 0.008}}, "gap_eV": {"r²SCAN": 2.866, "HSE06": 3.999, "dielectric-dependent hybrid": 4.845, "that hybrid with spin–orbit coupling": 4.846}, "structure_before_relaxing_A": {"symbols": ["O", "O", "O", "O", "O", "O", "O", "O", "O", "O", "O", "O", "In", "Ga", "Ga", "Ga", "Ga", "Ga", "Ga", "Ga"], "cell": [[5.809, 0.0, 0.0], [-2.925066, 11.899769, 0.0], [0.0, 0.0, 3.109887]], "positions": [[0.156354, 1.963462, 0.0], [2.764431, 2.05866, 0.0], [0.04208, 5.902285, 0.0], [2.841854, 5.997484, 0.0], [0.119503, 9.841109, 0.0], [2.72758, 9.936307, 0.0], [4.304387, 0.047599, 1.554943], [1.582036, 3.891225, 1.554943], [4.190113, 3.986423, 1.554943], [-1.306179, 7.913346, 1.554943], [1.301898, 8.008545, 1.554943], [-1.420453, 11.85217, 1.554943], [2.990452, 4.045922, 0.0], [-0.106518, 7.853848, 0.0], [1.356015, 1.903963, 1.554943], [1.527919, 9.995806, 1.554943], [4.354899, 1.070979, 0.0], [-1.470965, 10.82879, 0.0], [-0.008432, 4.878905, 1.554943], [2.892366, 7.020864, 1.554943]]}, "structure_after_relaxing_A": {"symbols": ["O", "O", "O", "O", "O", "O", "O", "O", "O", "O", "O", "O", "In", "Ga", "Ga", "Ga", "Ga", "Ga", "Ga", "Ga"], "cell": [[5.809, 0.0, 0.0], [-2.925066, 11.899769, 0.0], [0.0, 0.0, 3.114015]], "positions": [[0.124388, 1.845906, 0.0], [2.699925, 1.914198, 0.0], [0.081473, 5.960516, -0.0], [2.884806, 6.1848, -0.0], [0.124481, 9.860143, -0.0], [2.716073, 9.915965, 0.0], [4.298058, 0.012219, 1.557008], [1.491757, 3.828511, 1.557008], [4.354042, 3.953221, 1.557008], [-1.255547, 7.968567, 1.557008], [1.29488, 8.059449, 1.557008], [-1.4658, 11.780909, 1.557008], [2.986466, 4.070566, -0.0], [-0.081876, 7.893461, -0.0], [1.287049, 1.800405, 1.557008], [1.520232, 10.016515, 1.557008], [4.311477, 0.996902, 0.0], [-1.484358, 10.798468, 0.0], [0.034155, 4.96661, 1.557008], [2.917659, 7.170362, 1.557008]]}}], "superlattice": {"thicknesses_A": {"β-Al₀.₅In₀.₅GaO₃": 11.0, "β-In₀.₂₅Ga₁.₇₅O₃": 10.9}, "atoms_held": [2, 5, 9, 12, 16, 19, 22, 25, 29, 32, 36, 39, 44, 47, 50, 53, 58, 61, 64, 67, 71, 74, 78, 81, 85, 88, 93, 96, 100, 103, 107, 110, 113, 116, 121, 124, 127, 130, 135, 138], "structure_before_relaxing_A": {"symbols": ["O", "O", "O", "O", "O", "O", "O", "O", "O", "O", "O", "O", "O", "O", "O", "O", "O", "O", "O", "O", "O", "O", "O", "O", "O", "O", "O", "O", "O", "O", "O", "O", "O", "O", "O", "O", "O", "O", "O", "O", "O", "O", "In", "In", "In", "In", "In", "In", "In", "Al", "Al", "Al", "Al", "Al", "Al", "Al", "Ga", "Ga", "Ga", "Ga", "Ga", "Ga", "Ga", "Ga", "Ga", "Ga", "Ga", "Ga", "Ga", "Ga", "O", "O", "O", "O", "O", "O", "O", "O", "O", "O", "O", "O", "O", "O", "O", "O", "O", "O", "O", "O", "O", "O", "O", "O", "O", "O", "O", "O", "O", "O", "O", "O", "O", "O", "O", "O", "O", "O", "O", "O", "O", "O", "In", "In", "In", "Ga", "Ga", "Ga", "Ga", "Ga", "Ga", "Ga", "Ga", "Ga", "Ga", "Ga", "Ga", "Ga", "Ga", "Ga", "Ga", "Ga", "Ga", "Ga", "Ga", "Ga", "Ga", "Ga", "Ga", "Ga"], "cell": [[5.809, 0.0, 0.0], [-2.925066, 11.899769, 0.0], [0.0, 0.0, 21.874475]], "positions": [[0.190585, 1.823605, 0.0], [0.190585, 1.823605, 3.135835], [0.190585, 1.823605, 6.27167], [0.190585, 1.823605, 9.407505], [2.680949, 1.862334, 3.135835], [2.680949, 1.862334, 6.27167], [2.680949, 1.862334, 9.407505], [0.062675, 5.76862, 0.0], [0.062675, 5.76862, 3.135835], [0.062675, 5.76862, 6.27167], [0.062675, 5.76862, 9.407505], [2.821259, 6.131149, 3.135835], [2.821259, 6.131149, 6.27167], [2.821259, 6.131149, 9.407505], [0.202985, 10.037435, 0.0], [0.202985, 10.037435, 3.135835], [0.202985, 10.037435, 6.27167], [0.202985, 10.037435, 9.407505], [2.693349, 10.076164, 3.135835], [2.693349, 10.076164, 6.27167], [2.693349, 10.076164, 9.407505], [4.340293, 0.046621, 1.567917], [4.340293, 0.046621, 4.703752], [4.340293, 0.046621, 7.839587], [1.477548, 3.692052, 1.567917], [1.477548, 3.692052, 4.703752], [1.477548, 3.692052, 7.839587], [1.477548, 3.692052, 10.975422], [4.28986, 3.853941, 1.567917], [4.28986, 3.853941, 4.703752], [4.28986, 3.853941, 7.839587], [-1.405926, 8.045828, 1.567917], [-1.405926, 8.045828, 4.703752], [-1.405926, 8.045828, 7.839587], [-1.405926, 8.045828, 10.975422], [1.406386, 8.207717, 1.567917], [1.406386, 8.207717, 4.703752], [1.406386, 8.207717, 7.839587], [-1.456359, 11.853148, 1.567917], [-1.456359, 11.853148, 4.703752], [-1.456359, 11.853148, 7.839587], [-1.456359, 11.853148, 10.975422], [2.943227, 3.998786, 0.0], [2.943227, 3.998786, 3.135835], [2.943227, 3.998786, 6.27167], [2.943227, 3.998786, 9.407505], [-0.059293, 7.900984, 3.135835], [-0.059293, 7.900984, 6.27167], [-0.059293, 7.900984, 9.407505], [1.302342, 1.763107, 1.567917], [1.302342, 1.763107, 4.703752], [1.302342, 1.763107, 7.839587], [1.581592, 10.136662, 1.567917], [1.581592, 10.136662, 4.703752], [1.581592, 10.136662, 7.839587], [1.581592, 10.136662, 10.975422], [4.345082, 1.014422, 0.0], [4.345082, 1.014422, 3.135835], [4.345082, 1.014422, 6.27167], [4.345082, 1.014422, 9.407505], [-1.461148, 10.885347, 3.135835], [-1.461148, 10.885347, 6.27167], [-1.461148, 10.885347, 9.407505], [0.007093, 4.787312, 1.567917], [0.007093, 4.787312, 4.703752], [0.007093, 4.787312, 7.839587], [2.876841, 7.112457, 1.567917], [2.876841, 7.112457, 4.703752], [2.876841, 7.112457, 7.839587], [2.876841, 7.112457, 10.975422], [0.124388, 1.845906, 12.53243], [0.124388, 1.845906, 15.646445], [0.124388, 1.845906, 18.76046], [2.699925, 1.914198, 12.53243], [2.699925, 1.914198, 15.646445], [2.699925, 1.914198, 18.76046], [2.699925, 1.914198, -0.0], [0.081473, 5.960516, 12.53243], [0.081473, 5.960516, 15.646445], [0.081473, 5.960516, 18.76046], [2.884806, 6.1848, 12.53243], [2.884806, 6.1848, 15.646445], [2.884806, 6.1848, 18.76046], [2.884806, 6.1848, -0.0], [0.124481, 9.860143, 12.53243], [0.124481, 9.860143, 15.646445], [0.124481, 9.860143, 18.76046], [2.716073, 9.915965, 12.53243], [2.716073, 9.915965, 15.646445], [2.716073, 9.915965, 18.76046], [2.716073, 9.915965, -0.0], [4.298058, 0.012219, 10.975423], [4.298058, 0.012219, 14.089438], [4.298058, 0.012219, 17.203453], [4.298058, 0.012219, 20.317468], [1.491757, 3.828511, 14.089438], [1.491757, 3.828511, 17.203453], [1.491757, 3.828511, 20.317468], [4.354042, 3.953221, 10.975423], [4.354042, 3.953221, 14.089438], [4.354042, 3.953221, 17.203453], [4.354042, 3.953221, 20.317468], [-1.255547, 7.968567, 14.089438], [-1.255547, 7.968567, 17.203453], [-1.255547, 7.968567, 20.317468], [1.29488, 8.059449, 10.975423], [1.29488, 8.059449, 14.089438], [1.29488, 8.059449, 17.203453], [1.29488, 8.059449, 20.317468], [-1.4658, 11.780909, 14.089438], [-1.4658, 11.780909, 17.203453], [-1.4658, 11.780909, 20.317468], [2.986466, 4.070566, 12.53243], [2.986466, 4.070566, 15.646445], [2.986466, 4.070566, 18.76046], [-0.081876, 7.893461, 12.53243], [-0.081876, 7.893461, 15.646445], [-0.081876, 7.893461, 18.76046], [-0.081876, 7.893461, -0.0], [1.287049, 1.800405, 10.975423], [1.287049, 1.800405, 14.089438], [1.287049, 1.800405, 17.203453], [1.287049, 1.800405, 20.317468], [1.520232, 10.016515, 14.089438], [1.520232, 10.016515, 17.203453], [1.520232, 10.016515, 20.317468], [4.311477, 0.996902, 12.53243], [4.311477, 0.996902, 15.646445], [4.311477, 0.996902, 18.76046], [-1.484358, 10.798468, 12.53243], [-1.484358, 10.798468, 15.646445], [-1.484358, 10.798468, 18.76046], [-1.484358, 10.798468, -0.0], [0.034155, 4.96661, 10.975423], [0.034155, 4.96661, 14.089438], [0.034155, 4.96661, 17.203453], [0.034155, 4.96661, 20.317468], [2.917659, 7.170362, 14.089438], [2.917659, 7.170362, 17.203453], [2.917659, 7.170362, 20.317468]]}, "structure_after_relaxing_A": {"symbols": ["O", "O", "O", "O", "O", "O", "O", "O", "O", "O", "O", "O", "O", "O", "O", "O", "O", "O", "O", "O", "O", "O", "O", "O", "O", "O", "O", "O", "O", "O", "O", "O", "O", "O", "O", "O", "O", "O", "O", "O", "O", "O", "In", "In", "In", "In", "In", "In", "In", "Al", "Al", "Al", "Al", "Al", "Al", "Al", "Ga", "Ga", "Ga", "Ga", "Ga", "Ga", "Ga", "Ga", "Ga", "Ga", "Ga", "Ga", "Ga", "Ga", "O", "O", "O", "O", "O", "O", "O", "O", "O", "O", "O", "O", "O", "O", "O", "O", "O", "O", "O", "O", "O", "O", "O", "O", "O", "O", "O", "O", "O", "O", "O", "O", "O", "O", "O", "O", "O", "O", "O", "O", "O", "O", "In", "In", "In", "Ga", "Ga", "Ga", "Ga", "Ga", "Ga", "Ga", "Ga", "Ga", "Ga", "Ga", "Ga", "Ga", "Ga", "Ga", "Ga", "Ga", "Ga", "Ga", "Ga", "Ga", "Ga", "Ga", "Ga", "Ga"], "cell": [[5.809, 0.0, 0.0], [-2.925066, 11.899769, 0.0], [0.0, 0.0, 21.874475]], "positions": [[0.158056, 1.832062, 0.085961], [0.190001, 1.814211, 3.145191], [0.190585, 1.823605, 6.27167], [0.150434, 1.831456, 9.335738], [2.684945, 1.880887, 3.125849], [2.680949, 1.862334, 6.27167], [2.688817, 1.887391, 9.356173], [0.08511, 5.949749, 0.033017], [0.098802, 5.783441, 3.157951], [0.062675, 5.76862, 6.27167], [0.089981, 5.787474, 9.380652], [2.868864, 6.180431, 3.103612], [2.821259, 6.131149, 6.27167], [2.869487, 6.185847, 9.43863], [0.145606, 9.901407, 0.054761], [0.194785, 10.020162, 3.13425], [0.202985, 10.037435, 6.27167], [0.191582, 10.015063, 9.4141], [2.694727, 10.039897, 3.137184], [2.693349, 10.076164, 6.27167], [2.681802, 10.026027, 9.401831], [4.317505, 0.002186, 1.583942], [4.340293, 0.046621, 4.703752], [4.330503, 0.021758, 7.829301], [1.478443, 3.734516, 1.568247], [1.477548, 3.692052, 4.703752], [1.485421, 3.701198, 7.839506], [1.491719, 3.78992, 10.97936], [4.32026, 3.919882, 1.575318], [4.28986, 3.853941, 4.703752], [4.285566, 3.871229, 7.83927], [-1.315944, 7.998199, 1.412713], [-1.405926, 8.045828, 4.703752], [-1.402569, 8.061785, 7.855157], [-1.326014, 8.006076, 11.134452], [1.360554, 8.164719, 1.491777], [1.406386, 8.207717, 4.703752], [1.391294, 8.199754, 7.849582], [-1.451865, 11.852526, 1.576263], [-1.456359, 11.853148, 4.703752], [-1.458887, 11.847844, 7.842155], [-1.454309, 11.802266, 10.967184], [2.976436, 4.03159, 0.003464], [2.948741, 4.039238, 3.128009], [2.943227, 3.998786, 6.27167], [2.95516, 4.042606, 9.414609], [-0.078928, 7.888756, 3.096689], [-0.059293, 7.900984, 6.27167], [-0.084156, 7.88579, 9.455879], [1.317465, 1.78364, 1.60329], [1.302342, 1.763107, 4.703752], [1.31444, 1.769783, 7.820012], [1.540484, 10.08094, 1.596642], [1.581592, 10.136662, 4.703752], [1.571282, 10.110938, 7.823216], [1.531059, 10.080075, 10.943071], [4.330102, 1.00146, 0.04297], [4.340645, 1.013231, 3.13335], [4.345082, 1.014422, 6.27167], [4.321311, 0.99372, 9.38795], [-1.47046, 10.879581, 3.13967], [-1.461148, 10.885347, 6.27167], [-1.480809, 10.853681, 9.389596], [0.030058, 4.875813, 1.547512], [0.007093, 4.787312, 4.703752], [0.011132, 4.787623, 7.834446], [2.898136, 7.153383, 1.513483], [2.876841, 7.112457, 4.703752], [2.876597, 7.124671, 7.843572], [2.892042, 7.153993, 11.027919], [0.120772, 1.850797, 12.517784], [0.124388, 1.845906, 15.646445], [0.128387, 1.841493, 18.773084], [2.698849, 1.894794, 12.53984], [2.699925, 1.914198, 15.646445], [2.699867, 1.912795, 18.767028], [2.694652, 1.891832, 0.06683], [0.07331, 5.95769, 12.51133], [0.081473, 5.960516, 15.646445], [0.08579, 5.963694, 18.767638], [2.851291, 6.142053, 12.559127], [2.884806, 6.1848, 15.646445], [2.881467, 6.17825, 18.756995], [2.854503, 6.142514, -0.020404], [0.144158, 9.89899, 12.490784], [0.124481, 9.860143, 15.646445], [0.12705, 9.86569, 18.771424], [2.680643, 10.00003, 12.468762], [2.716073, 9.915965, 15.646445], [2.713592, 9.930178, 18.778637], [2.694179, 10.009858, 0.079003], [4.320655, 0.011665, 10.958014], [4.297377, 0.021988, 14.090053], [4.298058, 0.012219, 17.203453], [4.304528, 0.040816, 20.337705], [1.488004, 3.823663, 14.093041], [1.491757, 3.828511, 17.203453], [1.483828, 3.814259, 20.326812], [4.327495, 3.905393, 10.968684], [4.359451, 3.958632, 14.093506], [4.354042, 3.953221, 17.203453], [4.357029, 3.950526, 20.326637], [-1.259785, 7.976381, 14.105946], [-1.255547, 7.968567, 17.203453], [-1.253131, 7.965756, 20.303588], [1.353612, 8.162402, 11.055329], [1.304335, 8.073304, 14.082038], [1.29488, 8.059449, 17.203453], [1.311003, 8.080153, 20.335337], [-1.473088, 11.77219, 14.085532], [-1.4658, 11.780909, 17.203453], [-1.462259, 11.782029, 20.334679], [2.984726, 4.03038, 12.543348], [2.986466, 4.070566, 15.646445], [2.98596, 4.058757, 18.765561], [-0.064144, 7.924462, 12.580025], [-0.081876, 7.893461, 15.646445], [-0.07921, 7.905467, 18.753401], [-0.06049, 7.922997, -0.040747], [1.268098, 1.786669, 10.937041], [1.283304, 1.788923, 14.080554], [1.287049, 1.800405, 17.203453], [1.268816, 1.790701, 20.354861], [1.536152, 10.038913, 14.065047], [1.520232, 10.016515, 17.203453], [1.541971, 10.049809, 20.360764], [4.31404, 0.98424, 12.51631], [4.311477, 0.996902, 15.646445], [4.311337, 0.997274, 18.765463], [-1.483025, 10.805598, 12.512457], [-1.484358, 10.798468, 15.646445], [-1.481265, 10.808404, 18.771092], [-1.47315, 10.830422, 0.044412], [0.018022, 4.893152, 10.993812], [0.039439, 4.970095, 14.083117], [0.034155, 4.96661, 17.203453], [0.035036, 4.971695, 20.32978], [2.920736, 7.160269, 14.092811], [2.917659, 7.170362, 17.203453], [2.922333, 7.157309, 20.3139]]}}, "run_times": ["r²SCAN relaxation of a strained layer in the DFT code, 2 runs (20 atoms): 29 to 55 s each on 16 vCPUs (AMD EPYC).", "r²SCAN bands and permittivity of a strained layer in the DFT code, 2 runs (20 atoms): 294 to 321 s each on 16 vCPUs (AMD EPYC).", "r²SCAN, HSE06, dielectric-dependent hybrid and spin–orbit levels of a strained layer in the DFT code, 2 runs (20 atoms): 62 to 89 s each on 16 vCPUs (AMD EPYC).", "r²SCAN relaxation of the superlattice (140 atoms): 132 s on 16 vCPUs (AMD EPYC)."]}